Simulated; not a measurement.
{"formula": "Pa7Te", "space_group": "Fm-3m", "property": "optical response and colour of a metal", "method": {"name": "r²SCAN", "program": "dft", "known_error": "In our tests on 21 metals, its reflectance near 633 nm missed the measured one by 4 percentage points in the median, but by 19 to 28 in copper, TiN and AuAl₂, and in an earlier test by 38 in VN."}, "notes": ["The spectrum is that of independent particles, without local fields or spin–orbit coupling. The free electrons' damping isn't calculated, but taken as 0.1 eV. The transitions between bands are smeared by 0.1 eV, and their lifetimes, which would smooth peaks and dips, are left out.", "A reflectance is a flat surface's at normal incidence, and the colour is that of its mirror reflection in daylight. They and ε are means over polarisations. The film is free-standing and has that mean ε, and the sunlight is AM1.5G. The sphere is far smaller than the wavelength, and a value for a range is a mean over photon energy.", "Correlation, which makes the electrons of a narrow f band heavier, is left out, so the real plasma energies are probably lower. r²SCAN misplaces the f levels of Pa, so the transitions from or to them are unreliable.", "The lowest plasmon is taken as the first energy at which ε₁ rises through zero with an ε₂ under 2, or under 5 if that zero is sharp. The strongest peak of energy loss can lie far higher. Over 8 eV ε₁ often grazes zero, so the plasmon can be many eV wide, and another zero could have counted. Its energy hasn't been tested against measurement.", "The remaining notes are on the crystal's structure and ground state.", "Few compounds of Pa have been made, so a missing competing phase is likelier than usual.", "DFT can miss strong correlation in the 5f bands of protactinium, so the real states at the Fermi level may be quite different."], "values": {"unscreened_plasma_energy_of_free_electrons_eV": 5.18, "lowest_plasmon_eV": 13.85, "interband_onset_eV": null, "reflectance_percent": {"450 nm": 69, "550 nm": 70, "633 nm": 71, "650 nm": 71}, "permittivity_at_633_nm": {"ε1": -16, "ε2": 37}, "interband_ε2": {"0.5 eV": 186, "0.75 eV": 73, "1 eV": 54, "1.25 eV": 48, "1.5 eV": 40, "2 eV": 36, "3 eV": 18, "5 eV": 12}, "plasmonic_quality_−ε1/ε2_at_633_nm": 0.44, "colour_CIELAB": {"L*": 87, "a*": 0, "b*": 1, "C*": 1}, "sunlight_absorbed_by_an_opaque_piece_percent": 26, "daylight_through_a_10_nm_film_percent": 11, "absorption_of_a_small_sphere_in_water_um2_per_um3": {"400 to 700 nm": 9.1, "700 to 1350 nm": 2.6}, "mean_interband_ε2_from_800_to_2500_nm": 68}, "structure": {"cell": {"a": 9.209}, "sites": [["Pa", "4a", 0, 0, 0], ["Pa", "24d", 0, 0.25, 0.25], ["Te", "4b", 0.5, 0.5, 0.5]], "relaxed_in": "r²SCAN", "starting_structure": "a calculated one from the Alexandria database"}, "ground_state": {"method": "r²SCAN", "program": "dft", "energy_above_hull_meV_per_atom": 0, "magnetic_order": "none"}, "notes_on_the_results": {"notes": ["With the transitions between bands, the lowest plasmon lies at 13.85 eV, where the mean ε₁ rises through zero and ε₂, with the free electrons' part, is 0.73.", "The mean ε₂ of the transitions between bands is already over 1 at 0.3 eV, the lowest energy that is looked at, so no onset is given. A clear window, in which it stays under 1 just above the plasmon, is looked for only where the plasmon lies under 5 eV.", "The absorption of a small sphere of it in water has no strong, clear peak between 0.5 and 5 eV, but rises to 40 μm² per μm³ by 5 eV. The sphere's plasmon needs ε₁ near −3.5 and a small ε₂."]}, "run_times": {"this_property": ["r²SCAN single point with independent-particle optics (8 atoms, 7×7×7 k-mesh, 195 bands, k·p interpolation between the k-points): 85 s on 4 vCPUs (Intel Xeon)."]}}